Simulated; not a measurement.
{"formula": "LaPd2InGa2", "space_group": "P-3m1", "property": "Bader charges", "method": {"name": "r²SCAN, with Bader's analysis of the density", "program": "our DFT code", "known_error": "In our tests on over 100 crystals, our DFT code's and VASP's mean charges of an element differed by 0.01 e in the median, and by about 0.3 e at most, in perchlorates, where our DFT code's match a calculation with all the electrons."}, "notes": ["A Bader charge is not an oxidation state: in a salt it's usually smaller, and in an alloy it also counts how the atoms share the space.", "Our own script averages the atoms' charges, and gives any maximum of the density on a bond between two like atoms of a non-metal or metalloid to those atoms.", "Electrons between the atoms, as in an electride, count as an atom's unless the density has a maximum there."], "values": {"mean_charges_e": {"La": 1.54, "Pd": -0.88, "In": 0.47, "Ga": -0.13}, "mean_basin_volumes_Å3": {"La": 23.6, "Pd": 21.4, "In": 17.3, "Ga": 18.9}}, "structure": {"cell": {"a": 4.399, "c": 7.244}, "sites": [["La", "1a", 0, 0, 0], ["Pd", "2d", "1/3", "2/3", 0.3413], ["In", "1b", 0, 0, 0.5], ["Ga", "2d", "1/3", "2/3", 0.7302]], "relaxed_in": "r²SCAN", "starting_structure": "a calculated one from the Alexandria database"}, "ground_state": {"method": "r²SCAN", "program": "our DFT code", "energy_above_hull_meV_per_atom": 71, "magnetic_order": "none"}, "run_times": {"this_property": ["Our DFT code, r²SCAN single point with Bader charges (6 atoms, 847 k-points): 14 s on 4 vCPUs (AMD EPYC)."]}}